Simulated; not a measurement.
{"formula": "PbCrIO6", "space_group": "P312", "property": "Bader charges", "method": {"name": "r²SCAN, with Bader's analysis of the density", "program": "our DFT code", "known_error": "In our tests on over 100 crystals, our DFT code's and VASP's mean charges of an element differed by 0.01 e in the median, and by about 0.3 e at most, in perchlorates, where our DFT code's match a calculation with all the electrons."}, "notes": ["A Bader charge is not an oxidation state: in a salt it's usually smaller, and in an alloy it also counts how the atoms share the space.", "Our own script averages the atoms' charges, and gives any maximum of the density on a bond between two like atoms of a non-metal or metalloid to those atoms.", "The values leave out spin–orbit coupling.", "The remaining notes are on the crystal's structure and ground state.", "With spin–orbit coupling a gap in r²SCAN is usually too narrow, so it needn't be nearer the real one than the gap without.", "r²SCAN can choose the wrong magnetic order, or give one to a crystal that really has none."], "caution": "The crystal's structure or ground state is in some doubt; see the notes after the results.", "structure": {"cell": {"a": 5.16, "c": 5.42}, "sites": [["Pb", "1a", 0, 0, 0], ["Cr", "1d", "1/3", "2/3", 0.5], ["I", "1f", "2/3", "1/3", 0.5], ["O", "6l", 0.3835, 0.0121, 0.697]], "relaxed_in": "r²SCAN", "starting_structure": "a calculated one from the Alexandria database"}, "values": {"mean_charges_e": {"Pb": 1.58, "Cr": 1.88, "I": 3.55, "O": -1.17}, "mean_basin_volumes_Å3": {"Pb": 22.0, "Cr": 7.8, "I": 8.8, "O": 14.4}}, "ground_state": {"method": "r²SCAN", "program": "our DFT code", "energy_above_hull_meV_per_atom": 62, "magnetic_order": "antiferromagnetic"}, "notes_on_the_results": {"notes": ["The remaining notes are on the crystal's structure and ground state.", "A non-collinear magnetic order, of which none was calculated, is likely to be lower.", "Without a U, the gap in r²SCAN of a compound with moments on an open d shell can be several times too narrow."]}, "run_times": {"this_property": ["Our DFT code, r²SCAN single point with Bader charges (18 atoms, 256 k-points, spin-polarised): 51 s on 16 vCPUs (Intel Xeon)."]}}